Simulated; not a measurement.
{"formula": "Ti2ON2", "space_group": "P1", "property": "elastic stiffness", "method": {"name": "r²SCAN, from the stresses under strains of about 1% with the atoms relaxed, at 0 K", "program": "dft", "known_error": "In our tests of r²SCAN on semiconductors and insulators without moments, the bulk modulus was typically 6% from the measured one (167 crystals), and the shear modulus 4%, mostly too high (57)."}, "notes": ["The constants are the independent ones, in Voigt's notation, with x along a and y in the plane of a and b.", "The first three moduli are a polycrystal's, as Hill's means of Reuss's and Voigt's bounds, and they give the sound speeds and the Debye temperature. The hydrostatic bulk modulus is a single crystal's, in the limit of zero pressure. The minimum conductivity is Cahill's estimate of what vibrations alone would carry in the same solid fully disordered, at high temperature, and isn't the crystal's.", "An elastically stable crystal can still have unstable vibrations.", "The remaining notes are on the crystal's structure and ground state.", "The gap in r²SCAN is typically 20 to 30% too narrow, by our tests."], "values": {"bulk_modulus_GPa": 228, "shear_modulus_GPa": 113, "young_modulus_GPa": 292, "poisson_ratio": 0.29, "elastically_stable": true, "elastic_constants_GPa": {"C11": 383, "C12": 150, "C13": 151, "C22": 383, "C23": 151, "C33": 380, "C44": 111, "C55": 112, "C66": 114, "C14": 1.7, "C15": 0.1, "C16": 0.9, "C24": 0.0, "C25": -0.7, "C26": -2.3, "C34": -3.5, "C35": 0.3, "C36": 0.7, "C45": -2.7, "C46": -1.2, "C56": 0.8}, "density_g_per_cm3": 4.43, "hydrostatic_bulk_modulus_GPa": 228, "bulk_modulus_bounds_GPa": [228, 228], "shear_modulus_bounds_GPa": [113, 114], "universal_anisotropy_index": 0.01, "bulk_over_shear_modulus": 2.01, "young_moduli_along_x_y_z_GPa": [298, 298, 295], "linear_compressibilities_along_x_y_z_per_TPa": [1.46, 1.46, 1.47], "longitudinal_sound_speed_km_per_s": 9.25, "transverse_sound_speed_km_per_s": 5.06, "mean_sound_speed_km_per_s": 5.64, "debye_temperature_K": 768, "minimum_lattice_thermal_conductivity_W_per_m_K": 2.3}, "structure": {"cell": {"a": 8.162, "b": 8.162, "c": 8.163, "alpha": 109.38, "beta": 109.54, "gamma": 109.39}, "sites": [["Ti", "1a", 0, 0, 0], ["Ti", "1a", 0.0048, 0.5053, 0.5223], ["Ti", "1a", 0.0459, 0.2612, 0.8153], ["Ti", "1a", 0.2109, 0.4653, 0.2631], ["Ti", "1a", 0.2533, 0.7122, 0.9797], ["Ti", "1a", 0.2744, 0.2334, 0.486], ["Ti", "1a", 0.3035, 0.0586, 0.7726], ["Ti", "1a", 0.4696, 0.7589, 0.7306], ["Ti", "1a", 0.5138, 0.0252, 0.533], ["Ti", "1a", 0.5182, 0.5325, 0.0354], ["Ti", "1a", 0.5636, 0.2737, 0.3098], ["Ti", "1a", 0.7197, 0.976, 0.2729], ["Ti", "1a", 0.7496, 0.2971, 0.0549], ["Ti", "1a", 0.7665, 0.8131, 0.5611], ["Ti", "1a", 0.8014, 0.5552, 0.7632], ["Ti", "1a", 0.9817, 0.777, 0.2363], ["O", "1a", 0.0209, 0.5646, 0.2904], ["O", "1a", 0.2355, 0.7911, 0.7516], ["O", "1a", 0.2787, 0.2888, 0.745], ["O", "1a", 0.2841, 0.2499, 0.2481], ["O", "1a", 0.4651, 0.9779, 0.2459], ["O", "1a", 0.4681, 0.7416, 0.4686], ["O", "1a", 0.7379, 0.5038, 0.9726], ["O", "1a", 0.9722, 0.0262, 0.2552], ["N", "1a", 0.0054, 0.4684, 0.7447], ["N", "1a", 0.052, 0.0045, 0.7851], ["N", "1a", 0.0622, 0.7906, 0.0337], ["N", "1a", 0.2354, 0.9663, 0.4796], ["N", "1a", 0.2496, 0.4776, 0.5295], ["N", "1a", 0.289, 0.5265, 0.0744], ["N", "1a", 0.4988, 0.2784, 0.0591], ["N", "1a", 0.5166, 0.7489, 0.9794], ["N", "1a", 0.5486, 0.2908, 0.5711], ["N", "1a", 0.5613, 0.0549, 0.7946], ["N", "1a", 0.736, 0.7817, 0.7929], ["N", "1a", 0.7498, 0.7421, 0.2931], ["N", "1a", 0.7765, 0.553, 0.5081], ["N", "1a", 0.7836, 0.0637, 0.558], ["N", "1a", 0.789, 0.2416, 0.2859], ["N", "1a", 0.9657, 0.2423, 0.0126]], "relaxed_in": "r²SCAN", "starting_structure": "a calculated one from the Materials Project"}, "ground_state": {"method": "r²SCAN", "program": "dft", "energy_above_hull_meV_per_atom": 61, "magnetic_order": "none"}, "run_times": {"this_property": ["r²SCAN relaxation in a fixed cell for the elastic constants, 13 runs (40 atoms, 48 k-points): from 37 s (1 step) to 3.2 min (5 steps) on 16 vCPUs, summing to 23 min."]}}